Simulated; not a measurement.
{"formula": "Pu2Ti2O5S2", "space_group": "I4/mmm", "property": "orbital make-up of the electronic states", "method": {"name": "r²SCAN, with Löwdin's projections of the states", "program": "our DFT code", "known_error": "In our tests on 61 crystals, our DFT code and VASP agreed within 0.05 eV on a centre and 1 point on a share nine times in ten, but another choice of orbitals often changes a share by 10 to 60% of itself, and typically moves a centre by 0.1 eV, or by 0.3 for an early metal's d and 0.7 for a metal's p."}, "notes": ["Our DFT code projects the states on free atoms' orbitals, made orthogonal by Löwdin's method, and our own script averages over energy, so counts and shares are approximate.", "A shell's centre is the mean energy of the middle 80% of its filled states, over all its element's atoms, and its marks are the means around their 10% and 90% points. Its count includes its share of the bonds, so a formally empty shell has one too.", "What a shell has below the lowest energy that is counted, as in the 2s bands of N, O and F, is left out, so its count can be short.", "Energies are from the Fermi level, and states are counted down to −12 eV. A shell may have gaps between its marks, so its centre is a mean and needn't be a level. Weight in a distant band can pull a mark far out, and the centre too.", "In reality the 5f states of Pu are much changed by spin–orbit coupling and by correlation, which are left out, so their figures are only a rough guide.", "Densities of states are of both spins, and are converged to about 5%, except beside narrow peaks and in dips. Those at the Fermi level are averaged over about 0.1 eV, so beside a steep edge they take in its tail.", "The rest of the states lies in shells that aren't named, such as most elements' outer s, or in no orbital, as between the atoms. Most metals' empty p shells aren't projected on, so their neighbours' counts and shares take in part of that weight.", "The d shell of Pu is wide enough to take in part of the neighbours' states, so its weight in the filled states and at the Fermi level can be too high.", "The remaining notes are on the crystal's structure and ground state.", "A partly filled 5f shell has several states in r²SCAN, and a calculation can end in one that is up to 0.1 eV per atom above the lowest, with another gap and another ranking of the magnetic orders.", "r²SCAN puts the filled 5f levels of plutonium too high and the empty ones too low, which can close a gap, and then makes its magnetic order unreliable.", "Without a U, r²SCAN can turn an insulating oxide or halide with moments into a metal.", "r²SCAN can give a metal moments that are too large, or that the real one lacks, and can choose the wrong order."], "caution": "The crystal's structure or ground state is in some doubt; see the notes after the results.", "structure": {"cell": {"a": 3.841, "c": 22.834}, "sites": [["Pu", "4e", 0, 0, 0.3347], ["Ti", "4e", 0, 0, 0.0787], ["O", "2a", 0, 0, 0], ["O", "8g", 0, 0.5, 0.0982], ["S", "4e", 0, 0, 0.2048]], "relaxed_in": "r²SCAN", "starting_structure": "a calculated one from the Open Quantum Materials Database"}, "values": {"filled_shells": {"Pu 6d": {"electrons_per_atom": 1.4, "centre_eV": -4.48, "lower_mark_eV": -6.5, "upper_mark_eV": -1.9}, "Pu 5f": {"electrons_per_atom": 5.2, "centre_eV": -1.14, "lower_mark_eV": -3.0, "upper_mark_eV": -0.3}, "Ti 3d": {"electrons_per_atom": 2.0, "centre_eV": -5.85, "lower_mark_eV": -6.8, "upper_mark_eV": -2.5}, "O 2p": {"electrons_per_atom": 4.8, "centre_eV": -5.32, "lower_mark_eV": -6.7, "upper_mark_eV": -3.6}, "S 3p": {"electrons_per_atom": 4.5, "centre_eV": -3.15, "lower_mark_eV": -5.0, "upper_mark_eV": -1.9}}, "states_at_the_fermi_level_per_eV_per_atom": 0.074, "mean_states_per_eV_per_atom_in_ranges_from_the_fermi_level": {"−1.5 to 0 eV": 0.46, "−0.3 to 0 eV": 0.43, "0 to 0.3 eV": 0.07, "0 to 1.5 eV": 0.7}, "shares_at_the_fermi_level_percent": {"Pu 5f": 56, "Ti 3d": 28, "Pu 6d": 8, "S 3p": 5, "O 2p": 1, "the rest": 1}, "states_at_the_fermi_level_per_eV_per_atom_of_its_element": {"Pu 6d": 0.034, "Pu 5f": 0.23, "Ti 3d": 0.11, "O 2p": 0.002, "S 3p": 0.022}}, "ground_state": {"method": "r²SCAN", "program": "our DFT code", "energy_above_hull_meV_per_atom": 0, "magnetic_order": "ferromagnetic", "kind_of_order_is_decided_in_this_method": false}, "notes_on_the_results": {"notes": ["Within 1.5 eV of the Fermi level the density of states, per eV and atom and averaged over about 0.1 eV, is highest (1.43) at +0.85 eV. It stays above half of that from +0.43 to +1.08 eV. Within 1.5 eV of the Fermi level it is lowest (0.014) at −1.20 eV.", "The remaining notes are on the crystal's structure and ground state.", "The ground state's moments on plutonium are the spins alone, without the orbital moments that spin–orbit coupling brings. The real moments on plutonium, and their order, may be quite different, or they may vanish.", "The magnetic order is undecided, since the lowest states are too close to rank with confidence.", "Spin–orbit coupling takes the ground state's density of states at the Fermi level from 0.07 to 0.60 per eV per atom. So large a change may come from a sharp peak, and is then unreliable."]}, "run_times": {"this_property": ["Our DFT code, r²SCAN single point with density of states (11 atoms, 9×9×9 k-mesh, 17×17×17 k-mesh for the density of states, spin-polarised): 46 s on 16 vCPUs (AMD EPYC)."]}}